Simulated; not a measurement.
{"fragment": "Al(N(CH3)2)2(Me-amd)", "formula": "AlC8H21N4", "abbreviations": {"Me-amd": "N,N'-dimethylacetamidinate, C4H9N2"}, "face": "NiAl(110)", "about": "Part of a network of reactions for the thermal atomic layer deposition of NiAl on itself. The slab was cut from the crystal at rev-vdW-DF2's lattice (a = 2.881 Å), and is 6.2 Å thick, with its lowest 50% of atoms held and Al and Ni outermost. In rev-vdW-DF2 it had the lowest surface energy of 8 endings of 5 low-index faces that aren't polar, each in its smallest cell, at chemical potentials midway between those of the film's equilibria with its two neighbouring solids. In rev-vdW-DF2's tests of this slab with Cl, CO and an adatom, a finer k-mesh than the energies' moved an energy of adsorption by up to 0.02 eV (1.2%), a wider cell (where the site was the same) by 0.01 eV (1.1%), and more held layers by 0.04 eV (2.9%), where the percentages are of those energies' mean size.", "method": "Plane-wave PAW DFT. rev-vdW-DF2 made the structures and vibrations, from starts that learned potentials proposed, and r²SCAN+rVV10, optB88-vdW and RPBE are single points on those structures. optB88-vdW is close kin to rev-vdW-DF2, so their agreement shows little, and RPBE has no dispersion, so it binds large fragments too weakly. A star marks what is adsorbed. Each fragment is alone in its cell on a clean face, where a film that grows is crowded and rough. Energies are electronic, with no zero-point energy unless they say so. The slab is Al56Ni56, with its lowest 56 atoms held, in a cell of 1.64 nm² by 25 Å, with a dipole correction. Its k-mesh is 2×2 shifted for structures and 3×3 for energies, which are extrapolated from a Gaussian smearing of 0.2 eV. Each energy had a search for lower electronic states. rev-vdW-DF2's also tested for a magnet, and the other methods have spin only where it found one. Free molecules and solids were relaxed in rev-vdW-DF2 too, in cells and meshes of their own, and each method has one cutoff for them and the slab. Atoms count as bonded within 1.22 times the sum of their covalent radii plus 0.1 Å, and hollows of different stacking aren't told apart. Wavenumbers are with the slab held still, so by the reduced mass the stretch of a bond to one of its atoms is too low, by up to about half where that atom is much the lighter.", "search": "The learned potential PET-MAD relaxed 112 starts, which were made by docking it at random sites. It then tried 96 changes to the lowest. Another learned potential relaxed 144 more starts. DFT relaxed 4 of the proposed structures.", "known_errors": ["Against 9 binding energies of H, O and small molecules on Ru, Rh and Ir, derived from measurements, the mean absolute error was 0.33 eV (29% of the mean size) in rev-vdW-DF2, 0.49 (43%) in r²SCAN+rVV10, 0.33 (29%) in optB88-vdW and 0.29 (25%) in RPBE. In rev-vdW-DF2, all of them were too strong. RPBE's error is mostly that of NH₃ and two alkanes, which it binds too weakly or not at all. In rev-vdW-DF2, 7 differences between them of over 0.2 eV (0.61 on average) were 25% off, and 100% had the right sign. So rev-vdW-DF2 missed our pass mark (0.2 eV and 25%, with differences under 50% off and 85% right in sign). Trends between faces are barely tested. No measured case had a halogen, a precursor or a large ligand, or was on Mo or a compound.", "In all 26 whole reactions that were checked against tabulated enthalpies (of metal halides, carbonyls and RuO₄), all four methods put the way from the gaseous precursor to the film too far uphill, by a mean 1.6 to 1.9 eV a molecule (47% to 57% of the mean size). Their spread doesn't show this error, and how it's shared among the steps is unknown.", "A random 75 early fragments were searched again, about three times as hard and from another seed. In rev-vdW-DF2 that found a state over 0.1 eV lower (3% of a mean formation energy) in 6 of them, by at most 0.8 eV. The larger ones among them had had about 50 to 65 starts on PET-MAD, where later ones have 112."], "adsorption_energy_eV": {"reaction": "Al(N(CH3)2)2(Me-amd)(g) → Al(N(CH3)2)2(Me-amd)*", "rev-vdW-DF2": -2.31, "r²SCAN+rVV10": -2.55, "optB88-vdW": -2.44, "RPBE": 0.03, "range": "2.58 eV, 141% of their mean size (0.24 eV without RPBE)", "signs": "too near zero to tell"}, "formation_energy_eV": {"reaction": "Al(solid) + 8 CH4(g) + 4 NH3(g) → Al(N(CH3)2)2(Me-amd)* + 11.5 H2(g)", "rev-vdW-DF2": 4.4, "r²SCAN+rVV10": 5.22, "optB88-vdW": 3.87, "RPBE": 8.75, "range": "4.88 eV, 88% of their mean size (1.35 eV without RPBE)", "signs": "agree"}, "desorption": {"about": "Whole, by detailed balance with an ideal gas, assuming that every collision sticks with no barrier, on 15 sites a nm². It may react sooner. The adsorbate's atoms vibrate harmonically on a rigid slab, with imaginary modes and those under 50 cm⁻¹ raised to that, which understates the entropy of what is loosely bound.", "°C": [200, 300, 400], "rev-vdW-DF2_zero_point_change_on_adsorbing_eV": 0.13, "free_energy_of_adsorption_at_10_Pa_eV": {"rev-vdW-DF2": [-0.37, 0.02, 0.41], "r²SCAN+rVV10": [-0.61, -0.22, 0.17], "optB88-vdW": [-0.5, -0.11, 0.28]}, "log10_rate_constant_per_s": {"rev-vdW-DF2": [-0.1, 3.9, 6.8], "r²SCAN+rVV10": [-2.7, 1.8, 4.9], "optB88-vdW": [-1.6, 2.8, 5.8], "range": [2.6, 2.1, 1.9]}, "unbound_at_this_structure_or_too_weakly_bound_for_a_rate_in": ["RPBE"]}, "in_rev-vdW-DF2": {"bonded": "Al to 2 Al and 1 Ni; N to 1 Al (×3)", "bonds_to_the_slab_Å": {"Al1–Ni(s)": [2.34], "Al1–Al(s)": [2.76, 2.81], "N6–Al(s)": [2.11], "N15–Al(s)": [2.09], "N30–Al(s)": [2.03]}, "own_bonds_Å": {"Al1–N6": 1.97, "C2–N6": 1.48, "N6–C7": 1.48, "Al1–N15": 1.96, "C11–N15": 1.48, "N15–C16": 1.48, "Al1–N24": 1.9, "C20–N24": 1.47, "N24–C25": 1.35, "C25–C26": 1.51, "C25–N30": 1.33, "N30–C31": 1.47}, "bader_charge_e": -0.44, "bader_charges_e": {"Al1": 2.25, "C2": 0.28, "N6": -1.47, "C7": 0.3, "C11": 0.3, "N15": -1.48, "C16": 0.28, "C20": 0.33, "N24": -1.35, "C25": 1.02, "C26": 0.01, "N30": -1.32, "C31": 0.3}, "work_function_eV": {"clean": 4.87, "with_it": 3.36}, "d_band_centre_of_the_bonded_atoms_when_clean_eV": -1.54, "largest_move_of_a_slab_atom_Å": 0.56, "wavenumbers_cm-1": "50 73 76 85 106 130 152 159 162 168 186 190 197 204 220 222 228 237 261 261 286 308 317 318 324 358 373 386 405 419 458 465 521 524 531 575 647 835 883 889 970 1006 1013 1020 1023 1070 1074 1074 1084 1086 1094 1099 1123 1126 1131 1147 1195 1200 1346 1371 1376 1376 1380 1399 1401 1405 1407 1409 1411 1420 1427 1428 1430 1434 1443 1448 1454 1457 1462 1473 1516 2862 2869 2878 2883 2889 2910 2922 2927 2937 2939 2943 2953 2956 2959 2966 2975 3013 3019 3035 3051 3066", "poses_and_their_eV_above_it_on_the_structures_mesh": [["Al to 2 Al and 1 Ni; N to 1 Al (×3)", 0.0], ["Al to 2 Al and 1 Ni; N to 1 Al (×3)", 0.03], ["Al to 2 Al and 1 Ni; N to 1 Al (×2)", 0.05]], "structure_Å": "Al1 0.00 0.00 2.07; C2 2.34 1.44 2.77; H3 3.40 1.64 2.55; H4 1.74 2.22 2.27; H5 2.20 1.52 3.86; N6 1.95 0.09 2.30; C7 2.80 -0.88 3.02; H8 2.56 -0.91 4.10; H9 2.71 -1.88 2.60; H10 3.86 -0.58 2.91; C11 0.25 -2.92 2.98; H12 0.40 -2.66 4.05; H13 1.23 -3.07 2.50; H14 -0.29 -3.88 2.93; N15 -0.52 -1.88 2.27; C16 -1.89 -1.92 2.82; H17 -1.89 -1.72 3.90; H18 -2.35 -2.91 2.65; H19 -2.54 -1.18 2.32; C20 -0.15 0.59 4.81; H21 0.63 -0.16 4.62; H22 0.35 1.47 5.25; H23 -0.84 0.17 5.55; N24 -0.82 0.89 3.53; C25 -1.99 1.56 3.59; C26 -2.36 2.22 4.90; H27 -2.98 1.55 5.52; H28 -1.47 2.48 5.48; H29 -2.93 3.13 4.73; N30 -2.82 1.66 2.55; C31 -4.14 2.24 2.86; H32 -4.12 3.33 2.98; H33 -4.59 1.78 3.76; H34 -4.82 2.03 2.02; Al(s) 2.10 -0.20 0.21; Al(s) -0.35 -1.99 0.20; Ni(s) -0.36 0.58 -0.17; Al(s) -2.58 1.42 0.56"}, "run_times": ["a search for a fragment's poses with the learned potential PET-MAD (146 atoms): 1,187 s on 16 vCPUs (AMD EPYC).", "relaxations with a learned potential, and not DFT (146 atoms): 38 s on one shared H100.", "rev-vdW-DF2 relaxation of a slab, 5 runs (112 to 146 atoms): 39 to 857 s each on 16 vCPUs (AMD EPYC, Intel Xeon).", "rev-vdW-DF2 single point on a slab, with a search for lower electronic states, 3 runs (112 to 146 atoms): 30 to 429 s each on 16 vCPUs (AMD EPYC).", "r²SCAN+rVV10 single point on a slab, with a search for lower electronic states, 2 runs (112 to 146 atoms): 181 to 514 s each on 16 vCPUs (AMD EPYC).", "optB88-vdW single point on a slab, with a search for lower electronic states, 2 runs (112 to 146 atoms): 49 to 252 s each on 16 vCPUs (AMD EPYC, Intel Xeon).", "RPBE single point on a slab, with a search for lower electronic states, 2 runs (112 to 146 atoms): 39 to 52 s each on 16 vCPUs (AMD EPYC).", "rev-vdW-DF2 force constants of an adsorbate by finite differences in the DFT code, 6 runs (146 atoms): 975 to 2,243 s each on 16 vCPUs (AMD EPYC, Intel Xeon)."]}